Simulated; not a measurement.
{"formula": "Rb3H2I3", "space_group": "P-1", "property": "band gap", "method": {"name": "HSE06, without phonons or spin–orbit coupling, but for the values that name the coupling", "program": "dft"}, "notes": ["The change that spin–orbit coupling makes to the gap is from HSE06 made self-consistent with it.", "Coordinates of k are in the reciprocal axes of the conventional cell."], "values": {"band_gap_eV": 4.83, "gap_type": "indirect", "valence_top_at": "zone-boundary point k = (0, 0.5, −0.5)", "conduction_bottom_at": "Γ", "least_direct_gap_eV": 4.89, "least_direct_gap_at": "Γ", "band_gap_with_spin_orbit_eV": 4.62, "least_direct_gap_with_spin_orbit_eV": 4.67}, "structure": {"cell": {"a": 4.608, "b": 6.563, "c": 10.254, "alpha": 103.07, "beta": 101.54, "gamma": 101.2}, "sites": [["Rb", "1a", 0, 0, 0], ["Rb", "2i", 0.1254, 0.6723, 0.3106], ["H", "2i", 0.5, 0.4507, 0.4728], ["I", "1e", 0.5, 0.5, 0], ["I", "2i", 0.2639, 0.8804, 0.6885]], "relaxed_in": "r²SCAN+rVV10", "starting_structure": "a calculated one from the Alexandria database"}, "ground_state": {"method": "r²SCAN+rVV10", "program": "dft", "energy_above_hull_meV_per_atom": 42, "band_gap_eV": 4.37, "band_gap_with_spin_orbit_eV": 4.19, "magnetic_order": "none"}, "notes_on_the_results": {"on_the_method": {"known_error": "In our tests on ten ionic halides to which it gave 4 to 6 eV, HSE06 was 1.1 to 2.6 eV narrower than the measured band gap."}}, "run_times": {"this_property": ["HSE06 single point with band energies, 2 runs (8 atoms): 11 s (16 k-points, bands at 1 k-point) and 15 s (24 k-points, bands at 5 k-points) on 16 vCPUs (Intel Xeon).", "HSE06+SOC single point with band energies (8 atoms, 16 k-points, bands at 1 k-point): 59 s on 16 vCPUs (Intel Xeon).", "Together these used 23 vCPU-minutes."]}}